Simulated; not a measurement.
{"formula": "Pb2InBr5", "space_group": "P2_1/c", "property": "band gap under pressure", "method": {"name": "r²SCAN+rVV10, from cells of slightly less and more volume with the shape and atoms relaxed, at 0 K", "program": "dft", "known_error": "In our tests of r²SCAN on nine mostly stiff crystals without moments, the gap's dE/d ln V was on average 1.0 eV from the measured one and its dE/dP 7 meV per GPa, though a soft crystal's error per GPa can be many times that."}, "notes": ["The slopes leave out spin–orbit coupling, which can change them.", "The remaining notes are on the crystal's structure and ground state.", "Without spin–orbit coupling, the gap in r²SCAN+rVV10 of a halide of Tl or Pb is typically about 10% too narrow.", "With spin–orbit coupling a gap in r²SCAN+rVV10 is usually too narrow, so it needn't be nearer the real one than the gap without."], "caution": "The crystal's structure or ground state is in some doubt; see the notes after the results.", "values": {"gap_slope_with_pressure_meV_per_GPa": -142, "gap_slope_with_log_volume_eV": 3.7, "least_direct_gap_slope_with_log_volume_eV": 3.7, "hydrostatic_bulk_modulus_GPa": 26.1}, "structure": {"cell": {"a": 9.242, "b": 8.26, "c": 12.989, "beta": 90.34}, "sites": [["Pb", "4e", 0.0086, 0.014, 0.1776], ["Pb", "4e", 0.2549, 0.0742, 0.4933], ["In", "4e", 0.4898, 0.5389, 0.3308], ["Br", "4e", 0.0435, 0.6662, 0.0961], ["Br", "4e", 0.225, 0.0365, 0.9986], ["Br", "4e", 0.2298, 0.6556, 0.8124], ["Br", "4e", 0.2342, 0.187, 0.7233], ["Br", "4e", 0.4567, 0.6764, 0.0877]], "relaxed_in": "r²SCAN+rVV10", "starting_structure": "a calculated one from the Materials Cloud three-dimensional crystals database, as copied in the data set Massive Atomic Diversity"}, "ground_state": {"method": "r²SCAN+rVV10", "program": "dft", "energy_above_hull_meV_per_atom": 0, "band_gap_eV": 2.65, "band_gap_with_spin_orbit_eV": 2.24, "magnetic_order": "none"}, "notes_on_the_results": {"notes": ["With 2% less and more volume (steps of 0.02 in ln V), and the shape and atoms relaxed, the pressure changes by +0.55 and −0.49 GPa, which is a bulk modulus of 26.1 GPa. Each 1% of volume changes a by 0.19%, b by 0.44% and c by 0.37%, and the angles too.", "The r²SCAN+rVV10 gap changes by −77 meV when squeezed and by +71 meV when stretched, so dE/d ln V is 3.70 eV and dE/dP is −141.7 meV per GPa.", "The gap stays direct, so the least direct gap has nearly the same slope.", "The remaining notes are on the crystal's structure and ground state.", "An estimate puts this formula's other structure higher. It rests on a stored DFT result in the DFT code's r²SCAN, shifted by a fit to the scale of the DFT code's r²SCAN+rVV10. Only the shift depends on a structure that a learned potential relaxed.", "The ground state's band edges weren't searched for again with spin–orbit coupling, so its gap with that may be too wide."]}, "run_times": {"this_property": ["r²SCAN+rVV10 relaxation in a fixed cell, 9 runs (32 atoms, 48 k-points): from 22 s (1 step) to 64 s (4 steps) on 16 vCPUs (AMD EPYC), summing to 7.3 min.", "r²SCAN+rVV10 single point with band energies, 3 runs (32 atoms, 12 k-points, bands at 34 k-points): 23 to 29 s each on 16 vCPUs (AMD EPYC), summing to 80 s.", "Together these used 2.3 vCPU-hours."]}}